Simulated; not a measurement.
{"formula": "RbNaTlBi", "space_group": "R3m", "property": "Bader charges", "method": {"name": "r²SCAN+rVV10, with Bader's analysis of the density", "program": "our DFT code", "known_error": "In our tests on over 100 crystals, our DFT code's and VASP's mean charges of an element differed by 0.01 e in the median, and by about 0.3 e at most, in perchlorates, where our DFT code's match a calculation with all the electrons."}, "notes": ["A Bader charge is not an oxidation state: in a salt it's usually smaller, and in an alloy it also counts how the atoms share the space.", "Our own script averages the atoms' charges, and gives any maximum of the density on a bond between two like atoms of a non-metal or metalloid to those atoms.", "The values leave out spin–orbit coupling.", "The remaining notes are on the crystal's structure and ground state.", "The ground state's two gaps alone don't show whether spin–orbit coupling has inverted the bands.", "Without spin–orbit coupling, the gap in r²SCAN+rVV10 of a compound of Pb, Bi or Po can be far wider than the real one, as it is in PbTe and Bi₂Te₃.", "With spin–orbit coupling a gap in r²SCAN+rVV10 is usually too narrow, unless the bands are inverted, so it needn't be nearer the real one than the gap without."], "values": {"mean_charges_e": {"Rb": 0.73, "Na": 0.78, "Tl": -0.2, "Bi": -1.31}, "mean_basin_volumes_Å3": {"Rb": 32.0, "Na": 11.3, "Tl": 47.1, "Bi": 60.6}}, "structure": {"cell": {"a": 5.275, "c": 18.798}, "sites": [["Rb", "3a", 0, 0, 0], ["Na", "3a", 0, 0, 0.4776], ["Tl", "3a", 0, 0, 0.2143], ["Bi", "3a", 0, 0, 0.795]], "relaxed_in": "r²SCAN+rVV10", "starting_structure": "a calculated one from the Alexandria database"}, "ground_state": {"method": "r²SCAN+rVV10", "program": "our DFT code", "energy_above_hull_meV_per_atom": 28, "magnetic_order": "none"}, "run_times": {"this_property": ["Our DFT code, r²SCAN+rVV10 single point with Bader charges (4 atoms, 245 k-points): 15 s on 4 vCPUs (Intel Xeon)."]}}